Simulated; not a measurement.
{"formula": "TiO2", "space_group": "Pnma", "property": "Seebeck coefficient against doping and temperature", "of": {"carriers": "electrons"}, "method": {"name": "Boltzmann equation at a constant relaxation time, on r²SCAN's bands with spin–orbit coupling", "program": "The DFT code and BoltzTraP2 26.3.1", "known_error": "In our only tests with gaps over 1 eV in r²SCAN, on three oxides and TiCoSb, whose gaps reach 2.2 eV, it fell short of all 14 measured coefficients, typically by a third. Our checks add no k-points between the lines that a note describes, so a value can occasionally be off by several times what they show, above all where many bands cross near an edge, as in a supercell."}, "notes": ["Each mass is that of one parabolic band with as many electrons and the same conductivity or Seebeck coefficient.", "The values without an axis are for grains of all orientations side by side.", "While one sign of carrier conducts, the coefficient depends on how the relaxation time changes with energy, and not on its length. The second set of values has scattering in proportion to the density of states, which in doped crystals missed measurements by more, nearly always falling short, and sometimes had the wrong sign.", "Doping only moves the Fermi level in the static crystal's bands, which is crude at 10²¹ per cm³. Phonon drag and polarons are left out, and whether the crystal can be so doped or so heated isn't calculated.", "The remaining notes are on the crystal's structure and ground state.", "A real form can lie above another if it is made at high pressure or temperature. DFT can also misrank two forms, as r²SCAN puts rutile above anatase, and hcp Co above bcc.", "The gap in r²SCAN is typically 20 to 30% too narrow, by our tests."], "caution": "Some of these results are doubtful; see the notes after them.", "structure": {"cell": {"a": 9.402, "b": 2.959, "c": 4.887}, "sites": [["Ti", "4c", 0.1365, 0.25, 0.0867], ["O", "4c", 0.2648, 0.25, 0.3785], ["O", "4c", 0.4736, 0.25, 0.7075]], "relaxed_in": "r²SCAN", "starting_structure": "a measured one from the Crystallography Open Database"}, "values": {"net_doping_per_cm3": [1e+18, 1e+19, 1e+20, 1e+21], "seebeck_coefficient_microvolt_per_K": {"300 K": [-698, -499, -303, -126], "600 K": [-792, -594, -397, -209], "900 K": [-846, -648, -450, -256]}, "seebeck_coefficient_with_scattering_by_density_of_states_microvolt_per_K": {"300 K": [-655, -457, -261, -80], "600 K": [-731, -533, -335, -145], "900 K": [-782, -583, -385, -192]}, "seebeck_coefficient_by_axis_microvolt_per_K": {"a": {"300 K": [-700, -502, -306, -132], "600 K": [-796, -598, -400, -212], "900 K": [-845, -647, -449, -254]}, "b": {"300 K": [-688, -489, -293, -112], "600 K": [-776, -577, -380, -192], "900 K": [-834, -636, -438, -246]}, "c": {"300 K": [-729, -531, -334, -153], "600 K": [-828, -629, -432, -240], "900 K": [-870, -672, -474, -277]}}, "conductivity_over_relaxation_time_1e18_per_ohm_m_s": {"300 K": [0.011, 0.11, 1.1, 10], "600 K": [0.0094, 0.094, 0.93, 8.9], "900 K": [0.0079, 0.079, 0.78, 7.5]}, "conductivity_over_relaxation_time_by_axis_1e18_per_ohm_m_s": {"a": {"300 K": [0.01, 0.1, 1.0, 9.7], "600 K": [0.0091, 0.091, 0.9, 8.7], "900 K": [0.0077, 0.077, 0.76, 7.4]}, "b": {"300 K": [0.017, 0.17, 1.7, 15], "600 K": [0.014, 0.14, 1.3, 12], "900 K": [0.011, 0.11, 1.1, 9.9]}, "c": {"300 K": [0.0047, 0.047, 0.48, 5.4], "600 K": [0.0054, 0.054, 0.54, 5.6], "900 K": [0.0053, 0.053, 0.53, 5.3]}}, "fermi_level_above_the_conduction_band_bottom_eV": {"300 K": [-0.15, -0.09, -0.03, 0.06], "600 K": [-0.35, -0.23, -0.11, 0.02], "900 K": [-0.58, -0.41, -0.23, -0.04]}, "conductivity_mass_in_electron_masses": {"300 K": [2.6, 2.6, 2.6, 2.8], "600 K": [3.0, 3.0, 3.0, 3.2], "900 K": [3.6, 3.6, 3.6, 3.7]}, "seebeck_mass_in_electron_masses": {"300 K": [4.9, 4.9, 4.8, 4.8], "600 K": [5.1, 5.1, 5.1, 5.2], "900 K": [5.1, 5.1, 5.1, 5.1]}, "highest_power_factor_over_relaxation_time_1e10_W_per_m_K2_s": {"300 K": 16, "600 K": 39, "900 K": 49}, "doping_at_that_power_factor_per_cm3": {"300 K": 8e+20, "600 K": 1e+21, "900 K": 1e+21}, "seebeck_coefficient_at_that_power_factor_microvolt_per_K": {"300 K": -141, "600 K": -209, "900 K": -256}, "gap_of_these_bands_eV": 2.95}, "ground_state": {"method": "r²SCAN", "program": "dft", "energy_above_hull_meV_per_atom": 57, "magnetic_order": "none"}, "notes_on_the_results": {"notes": ["The bands have a gap of 2.95 eV, against a gap of 2.95 eV without spin–orbit coupling.", "Within 0.3 eV of their bottom, the conduction bands have minima at a point near k = (0, 0.26, 0) (2 valleys), at a point near k = (0, 0.15, 0) (2 valleys, 0.16 eV higher) and at Γ (one valley, 0.24 eV higher). Here k is in the reciprocal axes of the conventional cell. Valleys with a barrier of under 15 meV between them count as one. Where two bands cross, the interpolation can make the crossing look like a valley.", "The sums count the calculated bands' states within 1.2 eV of the band edges, with BoltzTraP2's limit on the Fermi function's argument (fd._FD_XMAX) set to 60. For the second set, our script finds the mean squared velocity at each energy in bins of 0.005 meV, on up to eight randomly shifted k-meshes.", "BoltzTraP2 interpolated the bands from 504 k-points that symmetry leaves distinct, and misses further points near the edges by about 1 meV. The crystal's lattice planes lie up to 9.4 Å apart, so each k-point near a band edge was put on a line of 12 across the zone, at right angles to those planes. As a check, the sums were repeated with lines of half as many, and with a Fourier series that is smoother from one line to the next, each time with other random shifts. That changes the given tables of Seebeck coefficients and conductivities by 5% or less, with a coefficient's size taken as at least 86 μV/K and at most 500.", "The highest power factor is sought among the dopings of 10¹⁷ to 10²¹ per cm³ that give the coefficient the carriers' own sign, and leave the Fermi level within 0.5 eV of the gap. At 600 and 900 K it is still rising at one of those limits.", "The remaining notes are on the crystal's structure and ground state.", "The crystal lies 57 meV per atom above another structure of this formula, a measured one (COD 7206075) in space group I4_1/amd."]}, "run_times": {"this_property": ["r²SCAN+SOC single point with band energies, 2 runs (12 atoms, 64 k-points): 13 s (bands at 60 k-points) and 21 s (bands at 163 k-points) on 16 vCPUs (AMD EPYC).", "r²SCAN+SOC single point with band energies, 2 runs (12 atoms, 64 k-points): 51 s (bands at 162 k-points) and 1.7 min (bands at 161 k-points) on 4 vCPUs (Intel Xeon).", "BoltzTraP2, band interpolation and Boltzmann transport, 3 runs (12 atoms, 17 bands): from 27 s to 35 s (both of those: 504 irreducible k-points) on 4 vCPUs (AMD EPYC), summing to 91 s.", "BoltzTraP2, band interpolation and search for valleys (12 atoms, 17 bands, 187 irreducible k-points): 3 s on 4 vCPUs (AMD EPYC).", "Together these used 26 vCPU-minutes."]}}